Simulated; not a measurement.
{"formula": "K2Te", "space_group": "Fm-3m", "property": "the gap and the moments in a hybrid functional", "method": {"name": "a hybrid functional, starting from the crystal as relaxed in r²SCAN+rVV10", "program": "dft", "settings": {"hybrid": "r2SCAN0"}, "run_in": "r²SCAN0", "as_run": ["The DFT code calculated the crystal as relaxed in r²SCAN+rVV10, with no atom moved, in r²SCAN0, which has 25% exact exchange at every range, with the rest of exchange and correlation from r²SCAN."], "in_general": "Bands and any moments are made self-consistent in the hybrid from the ground state's magnetic order, with atoms held and without spin–orbit coupling. The less a crystal screens, the more exact exchange it needs. In our tests against 125 nonmagnetic solids' measured gaps, HSE06 was mostly nearer where PBE0 gave under 5 eV, which averaged 0.5 too wide. PBE0 was nearer above. Beyond 6.5 eV both fell short. The DFT code gives the levels and the moments, and our own scripts find the band edges among them.", "caveats": ["Spin–orbit coupling, which is left out, may narrow this gap. In our tests on 257 tellurides, pooled over methods from PBE and r²SCAN to hybrids and G₀W₀, it took 0.2 eV off the gap in the median, and up to 0.6."]}, "notes": ["The DFT code calculated the crystal as relaxed in r²SCAN+rVV10, with no atom moved, in r²SCAN0, which has 25% exact exchange at every range, with the rest of exchange and correlation from r²SCAN."], "values": {"band_gap_by_r²SCAN0_in_eV": 3.84}, "structure": {"cell": {"a": 8.12}, "sites": [["K", "8c", 0.25, 0.25, 0.25], ["Te", "4a", 0, 0, 0]], "relaxed_in": "r²SCAN+rVV10", "starting_structure": "a measured one from the Crystallography Open Database"}, "notes_on_the_results": {"notes": ["Band gap (r²SCAN0): 3.84 eV, indirect, from L to Γ. The least direct gap is 3.90 eV, at Γ. Spin–orbit coupling, which is left out, may narrow this gap. In our tests on 257 tellurides, pooled over methods from PBE and r²SCAN to hybrids and G₀W₀, it took 0.2 eV off the gap in the median, and up to 0.6. r²SCAN+rVV10's own gap is 2.54 eV, and its least direct gap is 2.60 eV."]}, "run_times": {"this_calculation": ["r²SCAN0 single point with band energies (3 atoms, 4×4×4 k-mesh, bands at 1 k-point): 6 s on 16 vCPUs (AMD EPYC)."]}}